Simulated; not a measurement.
{"formula": "Ti8PtAu3", "space_group": "P4/mmm", "property": "relaxed structure and formation energy", "method": {"name": "r²SCAN", "program": "our DFT code", "known_error": "On alloys and other crystals with few anions or none in our tests, it missed measured formation enthalpies by 0.05 eV per atom and volumes by 1.5% on average. Its competing phases and elements may have used any of our builds. Put on one zero, their energies agreed within 0.13 meV per atom in nine of ten, but about one magnetic run in fifty ended in another state."}, "notes": ["The values with spin–orbit coupling rest on a further run, with no atom moved. All the others leave it out. In our tests on six compounds, our DFT code and VASP differed by 0.01 eV per atom on average in the coupling's effect on the formation energy.", "The hull is built from a list of measured and predicted phases of these elements, in the same method. Most of those were relaxed by a learned potential and then loosely by DFT, which in a few left the potential's cell as it was.", "In our tests the cohesive energies of 22 transition metals missed by 0.4 eV per atom on average, and a compound carries its elements' errors in proportion.", "The states at the Fermi level are averaged over about 0.1 eV.", "A label such as Ti1 counts that element's sites, in the structure's order.", "The formation energy is relative to ω-Ti (lower in r²SCAN than its usual form), fcc Pt and fcc Au.", "Our list of phases has no other structure of this formula, so none was compared."], "values": {"formation_energy_eV_per_atom": -0.458, "energy_above_hull_meV_per_atom": 62, "cohesive_energy_eV_per_atom": 4.91, "band_gap_eV": 0.0, "states_at_fermi_level_per_eV_per_atom": 0.43, "unenhanced_sommerfeld_coefficient_mJ_per_K2_per_mol_of_atoms": 1.01, "density_g_per_cm3": 9.66, "volume_Å3_per_atom": 16.75, "magnetic_order": "none", "formation_energy_with_spin_orbit_eV_per_atom": -0.475, "band_gap_with_spin_orbit_eV": 0.0, "states_at_fermi_level_with_spin_orbit_per_eV_per_atom": 0.42, "dimensions_of_bonding": 3, "is_polar": false, "nearest_neighbours_Å": {"Ti–Pt": 2.72, "Ti–Ti": 2.79, "Ti–Au": 2.83}, "neighbours": {"Ti1, Ti2 and Ti4": "8 Ti at 2.79 to 3.07 Å and 4 Au at 2.83 to 2.84 Å", "Ti3": "4 Pt at 2.72 Å and 9 Ti (4 at 2.79, 4 at 3.07 and 1 at 3.28 Å)", "Pt": "8 Ti at 2.72 Å and 4 Pt at 3.07 Å", "Au1 and Au2": "8 Ti at 2.83 to 2.84 Å and 4 Au at 3.07 Å [cuboctahedron]"}, "lowest_mixture_of_other_formulas": [{"formula": "Ti3Au", "space_group": "Pm-3n", "share_of_atoms": 0.333, "formation_energy_eV_per_atom": -0.387, "structure_is_from": "the Materials Project"}, {"formula": "TiAu", "space_group": "Pmma", "share_of_atoms": 0.333, "formation_energy_eV_per_atom": -0.478, "structure_is_from": "the Materials Project"}, {"formula": "Ti3Pt", "space_group": "Pm-3n", "share_of_atoms": 0.333, "formation_energy_eV_per_atom": -0.694, "structure_is_from": "the Materials Project"}], "energy_above_that_mixture_meV_per_atom": 62}, "structure": {"cell": {"a": 3.065, "c": 21.388}, "sites": [["Ti", "2g", 0, 0, 0.159], ["Ti", "2g", 0, 0, 0.3302], ["Ti", "2h", 0.5, 0.5, 0.0767], ["Ti", "2h", 0.5, 0.5, 0.4143], ["Pt", "1a", 0, 0, 0], ["Au", "1b", 0, 0, 0.5], ["Au", "2h", 0.5, 0.5, 0.2443]], "relaxed_in": "r²SCAN", "before_relaxation": {"source": "a guess, made by putting other elements into a structure that a learned potential had relaxed, and scaling its cell", "space_group": "P4/mmm", "cell": {"a": 3.003, "c": 22.258}, "sites": [["Ti", "2g", 0, 0, 0.1728], ["Ti", "2g", 0, 0, 0.3331], ["Ti", "2h", 0.5, 0.5, 0.0859], ["Ti", "2h", 0.5, 0.5, 0.4198], ["Pt", "1a", 0, 0, 0], ["Au", "1b", 0, 0, 0.5], ["Au", "2h", 0.5, 0.5, 0.2528]]}}, "notes_on_the_results": {"notes": ["DFT reaches this structure both by itself and after a learned potential has taken the relaxation's first steps. No distortion of lower symmetry was looked for, except any that an order of spins or orbitals brings, so the crystal may be unstable against one.", "No lower state came from starting with parallel spins."]}, "run_times": {"relaxation_and_ground_state": ["The learned potential PET-MAD, first guess at the structure, which DFT may not use (12 atoms): 9 s on 4 vCPUs (Intel Xeon).", "Our DFT code, r²SCAN single point, 6 runs (12 atoms): from 15 s (162 k-points, light settings) to 38 s (64 k-points, spin-polarised) on 4 vCPUs (Intel Xeon), summing to 2.9 min.", "Our DFT code, r²SCAN relaxation (12 atoms, 196 k-points, 6 steps): 16 s on 16 vCPUs (AMD EPYC).", "Our DFT code, r²SCAN relaxation (12 atoms, 98 k-points, 7 steps): 36 s on 4 vCPUs (Intel Xeon).", "Our DFT code, r²SCAN single point with band energies (12 atoms, 242 k-points, bands at 126 k-points): 10 s on 16 vCPUs (AMD EPYC).", "Our DFT code, r²SCAN single point with density of states (12 atoms, 98 k-points, 784-point k-mesh for the density of states): 24 s on 4 vCPUs (Intel Xeon).", "Our DFT code, r²SCAN+SOC single point with density of states (12 atoms, 98 k-points, 784-point k-mesh for the density of states): 17 s on 16 vCPUs (AMD EPYC).", "Together these used 28 vCPU-minutes."]}}